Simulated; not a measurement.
{"formula": "BaFe2Al9", "space_group": "P6/mmm", "property": "surface energy and work function", "of": {"face": "(0 0 0 1)", "terminations": ["BaFe2Al3, with 6 Al at 1.97 Å beneath it as cut", "6 Al, with BaFe2Al3 at 1.97 Å beneath it as cut"]}, "method": {"name": "r²SCAN on a slab", "program": "dft", "known_error": "In our r²SCAN tests on four faces of Fe and Ni, work functions were 0.25 to 1.0 eV too low, and Fe's mean surface energy matched measurement; other magnets' are untested."}, "notes": ["The slab was started in the crystal's magnetic order, and no other was tried at the face.", "The surface stress is rough: in our test on one face of a metal, it went from 0.8 to 1.9 N/m with the mesh and the thickness.", "The moments are sizes, for each element's outermost atoms, however deep those lie. Each is within a sphere whose radius is about 0.4 of its atom's shortest bond, so a change in that bond at the face changes the value by that alone.", "The cut breaks 21.8 Al–Al (2.84 Å), 10.9 Ba–Al (3.59 Å), 10.9 Fe–Al (2.54 Å) and 1.8 Ba–Ba (3.94 Å) bonds per nm², for the two new faces together.", "The slab's two sides differ, so its energy and stress are their means, and any pair of numbers is in the order of the terminations.", "The slab is bare and stoichiometric. A learned potential (PET-OMat) chose its cut and starting positions, from which r²SCAN relaxed it, with its middle held. A reconstruction may have been missed, and no other thickness was tried.", "The remaining notes are on the crystal's structure and ground state.", "r²SCAN can give a metal moments that are too large, or that the real one lacks, and can choose the wrong order."], "values": {"mean_surface_energy_J_per_m2": 1.41, "work_function_eV": [3.63, 4.42], "mean_tensile_surface_stress_averaged_over_directions_N_per_m": 0.6, "outer_atoms_move_out_from_slab_middle_A": [{"Ba": 0.12, "Fe": -0.12, "Al": -0.04}, {"Al": -0.12}], "moment_within_spheres_of_topmost_atoms_μB": [{"Fe": 1.99}, {"Fe": 1.15}], "their_moment_within_spheres_in_the_crystal_μB": [{"Fe": 1.19}, {"Fe": 1.19}]}, "structure": {"cell": {"a": 7.98, "c": 3.935}, "sites": [["Ba", "1a", 0, 0, 0], ["Fe", "2c", "1/3", "2/3", 0], ["Al", "3f", 0.5, 0, 0], ["Al", "6m", 0.2168, 0.4336, 0.5]], "relaxed_in": "r²SCAN", "starting_structure": "a calculated one from the Materials Project", "slab": {"atoms": 48, "thickness_A": 15.7, "surface_cell": {"a": 7.98, "b": 7.98, "gamma": 120.0}}}, "ground_state": {"method": "r²SCAN", "program": "dft", "energy_above_hull_meV_per_atom": 0, "magnetic_order": "antiferromagnetic"}, "notes_on_the_results": {"notes": ["Another cut of this face gives 1.54 J/m²."]}, "run_times": {"this_property": ["The learned potential PET-OMat, first guess at the structure, which DFT may not use (24 atoms): 9 s on 4 vCPUs (AMD EPYC).", "The learned potential PET-OMat, screening and relaxations of candidate slabs, 4 runs: from 52 s (at most 96 atoms, 1 face) to 2.7 min (at most 96 atoms, 7 faces) on 16 vCPUs (AMD EPYC), summing to 6.9 min.", "r²SCAN relaxation in a fixed cell, 6 runs (spin-polarised, cell with vacuum): from 51 s (48 atoms, 25 k-points, 5 steps) to 2.9 min (72 atoms, 15 k-points, 6 steps) on 16 vCPUs (AMD EPYC), summing to 10 min.", "r²SCAN single point, 9 runs (spin-polarised): from 22 s (24 atoms, 441 k-points) to 3.6 min (72 atoms, 28 k-points, cell with vacuum) on 16 vCPUs (AMD EPYC), summing to 15 min.", "Together these used 8.7 vCPU-hours.", "These runs were for 6 cuts of its faces together."]}}